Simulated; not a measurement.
{"formula": "Mn2ZrF8·6H2O", "space_group": "C2/c", "property": "orbital make-up of the electronic states", "method": {"name": "r²SCAN+U+rVV10 (U = 1.7 eV on Mn), with Löwdin's projections of the states", "program": "our DFT code", "known_error": "In our tests on eleven compounds of Cr to Ni, VASP's U, which acts on other orbitals than our DFT code's, gave the d states 1 to 9 points more of the valence edge, in one made the lowest empty state another band's, and moved the d states' centre up by up to 0.4 eV and the anion's p down by up to 0.6 in the five where those were compared, while another choice of orbitals often changes a share by 10 to 60% of itself."}, "notes": ["Our DFT code projects the states on free atoms' orbitals, made orthogonal by Löwdin's method, and our own script averages over energy, so counts and shares are approximate.", "A shell's centre is the mean energy of the middle 80% of its filled states, over all its element's atoms, and its marks are the means around their 10% and 90% points. Its count includes its share of the bonds, so a formally empty shell has one too.", "What a shell has below the lowest energy that is counted, as in the 2s bands of N, O and F, is left out, so its count can be short.", "Energies are from the valence-band top, and states are counted down to −12 eV. A shell may have gaps between its marks, so its centre is a mean and needn't be a level. Weight in a distant band can pull a mark far out, and the centre too.", "The U lowers the filled states of the shell that it acts on and raises the empty ones, so these figures depend on its size.", "The shares of the highest filled and the lowest empty state are means over any states that are degenerate with them. Those within 0.3 eV can differ, since a flatter band nearby can outweigh that state.", "The rest of the states lies in shells that aren't named, such as most elements' outer s, or in no orbital, as between the atoms. Most metals' empty p shells aren't projected on, so their neighbours' counts and shares take in part of that weight.", "The remaining notes are on the crystal's structure and ground state.", "In our tests on five chlorides and bromides, the gap in r²SCAN with a U was up to 1.5 eV too narrow. We have tested no fluoride, whose gap may be several eV too narrow.", "r²SCAN+U+rVV10 can choose the wrong magnetic order, or give one to a crystal that really has none."], "structure": {"cell": {"a": 11.174, "b": 8.061, "c": 12.487, "beta": 111.44}, "sites": [["Mn", "8f", 0.1784, 0.1101, 0.2131], ["Zr", "4e", 0, 0.7652, 0.25], ["O", "8f", 0.0384, 0.2996, 0.1075], ["O", "8f", 0.1868, 0.2231, 0.3678], ["O", "8f", 0.2001, 0.0222, 0.0572], ["H", "8f", 0.0495, 0.3104, 0.0332], ["H", "8f", 0.0624, 0.4075, 0.1463], ["H", "8f", 0.1073, 0.2397, 0.3829], ["H", "8f", 0.1297, 0.0267, 0.982], ["H", "8f", 0.2256, 0.4202, 0.9503], ["H", "8f", 0.2365, 0.325, 0.396], ["F", "8f", 0.0042, 0.0285, 0.8565], ["F", "8f", 0.0883, 0.3202, 0.9189], ["F", "8f", 0.1155, 0.4316, 0.7299], ["F", "8f", 0.1906, 0.1447, 0.7892]], "relaxed_in": "r²SCAN+U+rVV10 (U = 1.7 eV on Mn)", "starting_structure": "a calculated one from the Materials Project"}, "values": {"filled_shells": {"Mn 3d": {"electrons_per_atom": 5.1, "centre_eV": -1.79, "lower_mark_eV": -4.8, "upper_mark_eV": -0.3}, "Zr 4d": {"electrons_per_atom": 1.5, "centre_eV": -5.36, "lower_mark_eV": -6.2, "upper_mark_eV": -4.1}, "O 2p": {"electrons_per_atom": 5.1, "centre_eV": -4.95, "lower_mark_eV": -8.4, "upper_mark_eV": -2.3}, "H 1s": {"electrons_per_atom": 0.3, "centre_eV": -7.91, "lower_mark_eV": -8.6, "upper_mark_eV": -5.4}, "F 2p": {"electrons_per_atom": 5.6, "centre_eV": -4.17, "lower_mark_eV": -5.8, "upper_mark_eV": -2.9}}, "shares_within_0.3_eV_of_the_valence_band_top_percent": {"Mn 3d": 64, "O 2p": 26, "F 2p": 5, "the rest": 4}, "shares_within_0.3_eV_of_the_conduction_band_bottom_percent": {"Zr 4d": 83, "F 2p": 12, "H 1s": 1, "Mn 3d": 1, "the rest": 4}, "shares_of_the_highest_filled_state_percent": {"Mn 3d": 62, "O 2p": 28, "F 2p": 6, "the rest": 4}, "shares_of_the_lowest_empty_state_percent": {"Zr 4d": 82, "F 2p": 11, "H 1s": 2, "the rest": 4}}, "ground_state": {"method": "r²SCAN+U+rVV10", "program": "our DFT code", "energy_above_hull_meV_per_atom": 0, "magnetic_order": "antiferromagnetic"}, "run_times": {"this_property": ["Our DFT code, r²SCAN+U+rVV10 single point with density of states (58 atoms, 4×4×4 k-mesh, 9×9×9 k-mesh for the density of states, spin-polarised): 12 min on 16 vCPUs (AMD EPYC)."]}}